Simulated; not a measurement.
{"material": "Al0.75Sc0.25N with Ga on 8.33% of the cation sites, as a (0001) film at +1% biaxial strain", "series": ["Al0.75Sc0.25N with 4 X on cation sites, in a cell of 48 formula units, as a film at +1% strain: the element X changes", "Al0.75Sc0.25N with 4 Ga on cation sites, in a cell of 48 formula units, as a film: the strain changes", "Al0.75Sc0.25N with n Ga on cation sites, in a cell of 48 formula units, as a film at +1% strain: the number n changes"], "method": "Plane-wave PAW DFT in our DFT code, with static nuclei, in a neutral periodic cell of 48 formula units, Al32Sc12Ga4N48. Structures were searched with the learned potential PET-MAD, which also proposed the steps, and relaxed on r²SCAN+rVV10's forces at the k-point (¼, ¼, ¼). Values in r²SCAN, PBEsol and LDA are each relaxed again in that functional, on its own lattice, and HSE06's are single points on the r²SCAN+rVV10 structures. Energies, gaps and charges are taken on four k-points that include Γ, after a search for lower electronic states, which also tries spin in the main method, and in the others if the gap is narrow. A gap is between the last filled and the first empty level there, a defect's included. The smooth cutoff is centred at 570 eV, or 510 eV in HSE06. The film is a bulk cell with no surfaces, whose plane is held at this strain from the same composition's stress-free wurtzite phase (positive is tensile). Its height is free. The cations are in one fixed quasi-random arrangement. Coordinations are Hoppe's effective ones, with their weighted bond lengths. The layered structure is the wurtzite's own cell, relaxed with each column's mean buckling held at zero, so it needn't be a minimum. Two cells' levels are lined up by the mean electrostatic potential at their N atoms. There is no vibrational, surface or interface energy.", "known_errors": ["The checks against measurements give mean differences, for r²SCAN+rVV10 unless another method is named. Our marks were set beforehand. A value's is in brackets, and changes between compositions or stresses have to be within 50% of their size, with 80% going the right way.", "The lattice constant a, against AlScN and GaScN films: 0.8% off on 13 values (mark 1%); the changes are 31% off; 9 of 9 go the right way. This met our marks.", "The ratio c/a, against AlScN, AlBN, GaScN and ZnMgO films: 0.9% off on 20 values (mark 1.5%); the changes are 33% off; 12 of 12 go the right way. This met our marks.", "The HSE06 gap, against AlScN, AlBN, AlYN and ZnMgO films: 12% off on 13 values (mark 10%); the changes are 39% off; 7 of 8 go the right way. This missed our marks.", "The dopant's share past which rock salt is lower than wurtzite, against where it first appears in films: 33% off on 4 values (mark 25%). This missed our marks. It's 49% against 35 to 40% in AlScN, 37% against 58% in ZnMgO, and 19% against 30% in AlCrN.", "Other dopants weren't checked, nor the effects of vacancies or strain.", "VASP's r²SCAN+rVV10 differs by 1% on 7 energies (of 339 meV per formula unit on average).", "In undoped crystals, on 33 energies (of 350 meV per formula unit on average), the differences from the RPA are 3% for r²SCAN+rVV10, 5% for r²SCAN, 9% for PBEsol, 6% for LDA and 4% for HSE06.", "A doped cell's stress-free phases are searched twice, the second time harder. So a lower form may remain.", "Another quasi-random arrangement of the dopants changed 36 energies between phases by 5% on average, and 27 meV per formula unit at most."], "energy_over_the_wurtzite_phase_meV_per_formula_unit": {"layered hexagonal (held flat)": {"r²SCAN+rVV10": 240.8, "r²SCAN": 250.2, "PBEsol": 203.0, "LDA": 200.1, "HSE06": 241.1, "methods_agree_on_the_sign": "yes"}}, "lowest_of_these": {"r²SCAN+rVV10": "wurtzite", "r²SCAN": "wurtzite", "PBEsol": "wurtzite", "LDA": "wurtzite", "HSE06": "wurtzite"}, "changes": {"from": "Al0.75Sc0.25N with Ga on 8.33% of the cation sites, as a (0001) film at 0% biaxial strain", "the layered hexagonal (held flat) phase's energy over the wurtzite phase's, in meV per formula unit": {"r²SCAN+rVV10": -66.7, "r²SCAN": -65.7, "PBEsol": -64.4, "LDA": -66.9, "HSE06": -65.8, "methods_agree_on_the_sign": "yes"}, "the wurtzite phase's gap, in eV": {"r²SCAN+rVV10": -0.21, "r²SCAN": -0.2, "PBEsol": -0.22, "LDA": -0.23, "HSE06": -0.21, "methods_agree_on_the_sign": "yes"}, "the wurtzite phase's last filled and first empty levels, in eV": {"HSE06": [0.15, -0.06]}}, "phases": {"wurtzite": {"search": "PET-MAD relaxed 17 starts, of which 17 kept this phase, and r²SCAN+rVV10 refined 1.", "r²SCAN+rVV10": {"a_A": 3.256, "c_A": 4.974, "c_over_a": 1.528, "mean_u": 0.3943, "least_and_most_buckling_of_a_column_A": [0.31, 0.61], "volume_per_cation_site_A3": 22.83, "by_element": {"Al": {"coordination": 4.0, "bond_A": 1.909, "bader_charge_e": 2.49}, "Ga": {"coordination": 4.0, "bond_A": 1.963, "bader_charge_e": 1.64}, "Sc": {"coordination": 4.0, "bond_A": 2.083, "bader_charge_e": 1.89}, "N": {"coordination": 3.8, "bond_A": 1.943, "bader_charge_e": -2.27}}, "mean_stress_in_the_plane_GPa": 3.3}, "r²SCAN": {"a_A": 3.259, "c_A": 4.988}, "PBEsol": {"a_A": 3.261, "c_A": 4.965}, "LDA": {"a_A": 3.236, "c_A": 4.915}, "gap_eV": {"r²SCAN+rVV10": 3.73, "r²SCAN": 3.77, "PBEsol": 3.24, "LDA": 3.2, "HSE06": 4.61}}, "layered hexagonal (held flat)": {"r²SCAN+rVV10": {"a_A": 3.256, "c_A": 4.461, "c_over_a": 1.37, "mean_u": 0.5, "least_and_most_buckling_of_a_column_A": [0.0, 0.0], "volume_per_cation_site_A3": 20.47, "by_element": {"Al": {"coordination": 3.7, "bond_A": 1.873, "bader_charge_e": 2.52}, "Ga": {"coordination": 3.5, "bond_A": 1.892, "bader_charge_e": 1.71}, "Sc": {"coordination": 4.5, "bond_A": 2.053, "bader_charge_e": 1.86}, "N": {"coordination": 3.7, "bond_A": 1.91, "bader_charge_e": -2.29}}, "mean_stress_in_the_plane_GPa": -21.3}, "r²SCAN": {"a_A": 3.259, "c_A": 4.477}, "PBEsol": {"a_A": 3.261, "c_A": 4.448}, "LDA": {"a_A": 3.236, "c_A": 4.398}, "gap_eV": {"r²SCAN+rVV10": 2.12, "r²SCAN": 2.15, "PBEsol": 1.7, "LDA": 1.65, "HSE06": 2.92}, "last_filled_and_first_empty_levels'_shifts_from_the_wurtzite_phase_eV": {"HSE06": [1.29, -0.4]}}}, "r²SCAN+rVV10_structure_of_the_wurtzite_phase": {"cell_A": [[9.767, 0.0, 0.0], [0.0, 11.278, 0.0], [0.0, 0.0, 9.948]], "fractional_positions": {"Al": "0.9987 0.0040 0.0011; 0.1607 0.2510 0.0036; 0.9985 0.1628 0.2520; 0.1617 0.4116 0.2496; 0.9933 0.0014 0.5028; 0.1530 0.2530 0.5002; 0.9943 0.1673 0.7524; 0.0006 0.4999 0.0008; 0.1563 0.9202 0.2574; 0.9945 0.4981 0.5029; 0.1563 0.7536 0.5079; 0.9902 0.6655 0.7487; 0.1584 0.9202 0.7480; 0.3298 0.1728 0.2621; 0.5027 0.4082 0.2599; 0.5097 0.2476 0.5002; 0.3329 0.4961 0.0098; 0.5020 0.7495 0.9983; 0.5075 0.9212 0.2577; 0.5107 0.7519 0.5051; 0.5044 0.9133 0.7464; 0.8369 0.2460 0.0020; 0.6695 0.1606 0.2576; 0.6746 0.9978 0.5050; 0.8343 0.2490 0.5023; 0.6755 0.1638 0.7476; 0.8383 0.7501 0.9994; 0.8375 0.9200 0.2538; 0.6771 0.5021 0.5038; 0.8338 0.7514 0.5036; 0.6766 0.6721 0.7533; 0.8401 0.9154 0.7493", "Ga": "0.1583 0.4155 0.7544; 0.0019 0.6706 0.2550; 0.8371 0.4153 0.7542; 0.6661 0.5023 0.9996", "Sc": "0.1562 0.7510 0.9885; 0.3300 0.0004 0.0044; 0.5026 0.2525 0.0001; 0.3325 0.9948 0.4835; 0.3278 0.1653 0.7344; 0.5060 0.4180 0.7381; 0.3318 0.6730 0.2432; 0.3275 0.4965 0.4838; 0.3340 0.6687 0.7408; 0.6732 0.9953 0.9912; 0.8355 0.4124 0.2419; 0.6692 0.6710 0.2423", "N": "0.9993 0.0029 0.1939; 0.1622 0.2471 0.1969; 0.9958 0.1637 0.4430; 0.1447 0.4105 0.4380; 0.9971 0.0050 0.6931; 0.1453 0.2533 0.6893; 0.9989 0.1682 0.9448; 0.1653 0.4167 0.9532; 0.0133 0.5066 0.1893; 0.1583 0.7636 0.1964; 0.9974 0.6643 0.4526; 0.1451 0.9118 0.4464; 0.9979 0.5038 0.6935; 0.1478 0.7562 0.7026; 0.9829 0.6551 0.9374; 0.1542 0.9273 0.9373; 0.3315 0.0035 0.2267; 0.5016 0.2438 0.2129; 0.3296 0.1834 0.4567; 0.5186 0.4119 0.4537; 0.3325 0.9829 0.6958; 0.5159 0.2399 0.6912; 0.3210 0.1745 0.9450; 0.4959 0.4272 0.9465; 0.3339 0.4837 0.2094; 0.5004 0.7679 0.1875; 0.3324 0.6846 0.4615; 0.5202 0.9113 0.4469; 0.3212 0.4936 0.6890; 0.5188 0.7527 0.6943; 0.3412 0.6589 0.9606; 0.4979 0.9059 0.9354; 0.6698 0.9997 0.2025; 0.8327 0.2336 0.1927; 0.6721 0.1619 0.4489; 0.8339 0.4142 0.4517; 0.6729 0.9978 0.7002; 0.8344 0.2476 0.6931; 0.6804 0.1711 0.9365; 0.8379 0.4121 0.9566; 0.6530 0.4932 0.1951; 0.8454 0.7613 0.1896; 0.6713 0.6660 0.4510; 0.8349 0.9156 0.4465; 0.6829 0.5124 0.6949; 0.8350 0.7540 0.6939; 0.6705 0.6725 0.9494; 0.8511 0.9090 0.9392"}}, "run_times": ["one phase's search with PET-MAD, and its r²SCAN+rVV10 relaxations in our DFT code, 2 runs (96 atoms): 196 to 245 s each on 8 vCPUs (AMD EPYC).", "one phase's r²SCAN+rVV10 relaxations in our DFT code as a clamped film, with starts and steps from PET-MAD (96 atoms): 230 s on 8 vCPUs (Intel Xeon).", "one route's r²SCAN+rVV10 relaxations and elastic bands in our DFT code, with starts and steps from PET-MAD (96 atoms): 563 s on 8 vCPUs (AMD EPYC).", "r²SCAN+rVV10 single points in our DFT code, with a search for lower electronic states and Bader charges (96 atoms): 1,511 s on 8 vCPUs (Intel Xeon).", "the phases, bands and saddle relaxed again in r²SCAN, in our DFT code, with steps from PET-MAD (96 atoms): 338 s on 8 vCPUs (AMD EPYC).", "r²SCAN single points in our DFT code, with a search for lower electronic states (96 atoms): 193 s on 8 vCPUs (AMD EPYC).", "the phases, bands and saddle relaxed again in PBEsol, in our DFT code, with steps from PET-MAD (96 atoms): 587 s on 8 vCPUs (Intel Xeon).", "PBEsol single points in our DFT code, with a search for lower electronic states (96 atoms): 42 s on 8 vCPUs (AMD EPYC 9755).", "the phases, bands and saddle relaxed again in LDA, in our DFT code, with steps from PET-MAD (96 atoms): 543 s on 8 vCPUs (Intel Xeon).", "LDA single points in our DFT code, with a search for lower electronic states (96 atoms): 86 s on 8 vCPUs (Intel Xeon).", "HSE06 single points in our DFT code, with a search for lower electronic states (96 atoms): 25 s on one H100."]}